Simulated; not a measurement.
{"formula": "Cu2IBr3", "space_group": "Pm", "property": "band gap", "method": {"name": "HSE06, without phonons or spin–orbit coupling", "program": "dft", "known_error": "In our tests on 44 magnetic insulators of 3d metals, HSE06 missed the measured gap, mostly an edge of absorption, by 0.7 eV on average, and was usually too wide."}, "notes": ["Whether the gap is direct is judged in the zone of the magnetic cell, which is 4 times as large as the crystal's primitive cell and folds its bands.", "Spin–orbit coupling, which is left out, may narrow this gap.", "In our tests on 207 iodides, it took 0.2 eV off the gap in the median, and up to 0.5.", "HSE06 with spin–orbit coupling isn't set up here for magnets.", "The remaining notes are on the crystal's structure and ground state.", "r²SCAN binds monovalent Cu in halides too weakly against divalent Cu and the metal, by 0.3 to 0.5 eV for each Cu atom in our tests against measurement. So it makes the real CuCl, CuBr and CuI unstable, and halides with less Cu too stable.", "The ground state's band edges weren't searched for again with spin–orbit coupling, so its gap with that may be too wide. The ground state's two gaps alone don't show whether spin–orbit coupling has inverted the bands.", "r²SCAN+rVV10 can choose the wrong magnetic order, or give one to a crystal that really has none."], "caution": "The crystal's structure or ground state is in some doubt; see the notes after the results.", "values": {"band_gap_eV": 1.28, "gap_type": "direct", "least_direct_gap_eV": 1.28, "band_gap_with_spin_orbit_eV": null, "sizes_of_the_largest_moments_within_atomic_spheres_μB": {"Cu": 0.56, "I": 0.17, "Br": 0.15}}, "structure": {"cell": {"a": 7.239, "b": 3.538, "c": 7.198, "beta": 119.68}, "sites": [["Cu", "1a", 0, 0, 0], ["Cu", "1b", 0.4863, 0.5, 0.4909], ["I", "1a", 0.7422, 0, 0.4827], ["Br", "1a", 0.2649, 0, 0.5043], ["Br", "1b", 0.2306, 0.5, -0.0007], ["Br", "1b", 0.7705, 0.5, 0.0015]], "relaxed_in": "r²SCAN+rVV10", "starting_structure": "a calculated one from the Open Quantum Materials Database"}, "ground_state": {"method": "r²SCAN+rVV10", "program": "dft", "energy_above_hull_meV_per_atom": 9, "band_gap_eV": 0.2, "band_gap_with_spin_orbit_eV": 0.15, "magnetic_order": "antiferromagnetic"}, "notes_on_the_results": {"notes": ["The remaining notes are on the crystal's structure and ground state.", "In its magnetic order, a distortion shifts atoms by up to 0.03 Å, which is averaged out in the structure that is given."]}, "run_times": {"this_property": ["HSE06 single point with band energies, 2 runs (24 atoms, 12 k-points, bands at 7 k-points, spin-polarised): 2.0 to 3.0 min each on 32 vCPUs (Intel Xeon)."]}}